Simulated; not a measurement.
{"formula": "LaPt2Au10", "space_group": "Fmmm", "property": "orbital make-up of the electronic states", "method": {"name": "r²SCAN, with Löwdin's projections of the states", "program": "our DFT code", "known_error": "In our tests on 61 crystals, our DFT code and VASP agreed within 0.05 eV on a centre and 1 point on a share nine times in ten, but another choice of orbitals often changes a share by 10 to 60% of itself, and typically moves a centre by 0.1 eV, or by 0.3 for an early metal's d and 0.7 for a metal's p."}, "notes": ["Our DFT code projects the states on free atoms' orbitals, made orthogonal by Löwdin's method, and our own script averages over energy, so counts and shares are approximate.", "A shell's centre is the mean energy of the middle 80% of its filled states, over all its element's atoms, and its marks are the means around their 10% and 90% points. Its count includes its share of the bonds, so a formally empty shell has one too.", "Energies are from the Fermi level, and states are counted down to −12 eV, or −17 for La 5d. A shell may have gaps between its marks, so its centre is a mean and needn't be a level. Weight in a distant band can pull a mark far out, and the centre too.", "Densities of states are of both spins, and are converged to about 5%, except beside narrow peaks and in dips. Those at the Fermi level are averaged over about 0.1 eV, so beside a steep edge they take in its tail.", "The d shell of La is wide enough to take in part of the neighbours' states, so its weight in the filled states and at the Fermi level can be too high.", "The f shell of La is empty in the free atom, so its count is mixed in from other states, and its weight in the filled states and at the Fermi level depends much on the projection.", "These states are calculated without spin–orbit coupling, which would split Au 5d and Pt 5d."], "caution": "Some of these results are doubtful; see the notes after them.", "structure": {"cell": {"a": 5.667, "b": 12.981, "c": 13.391}, "sites": [["La", "4a", 0, 0, 0], ["Pt", "8e", 0.25, 0.25, 0], ["Au", "8d", 0.25, 0, 0.25], ["Au", "16m", 0, 0.1087, 0.3926], ["Au", "16m", 0, 0.1741, 0.1682]], "relaxed_in": "r²SCAN", "starting_structure": "a calculated one from the Alexandria database"}, "values": {"filled_shells": {"La 5d": {"electrons_per_atom": 1.9, "centre_eV": -3.78, "lower_mark_eV": -6.6, "upper_mark_eV": -0.7}, "La 4f": {"electrons_per_atom": 0.2, "centre_eV": -2.63, "lower_mark_eV": -5.5, "upper_mark_eV": -0.4}, "Pt 5d": {"electrons_per_atom": 9.1, "centre_eV": -2.89, "lower_mark_eV": -5.8, "upper_mark_eV": -0.9}, "Au 5d": {"electrons_per_atom": 9.7, "centre_eV": -4.32, "lower_mark_eV": -6.2, "upper_mark_eV": -2.3}}, "states_at_the_fermi_level_per_eV_per_atom": 0.35, "mean_states_per_eV_per_atom_in_ranges_from_the_fermi_level": {"−1.5 to 0 eV": 0.52, "−0.3 to 0 eV": 0.32, "0 to 0.3 eV": 0.31, "0 to 1.5 eV": 0.4}, "shares_at_the_fermi_level_percent": {"Au 5d": 22, "Pt 5d": 20, "La 5d": 10, "La 4f": 1, "the rest": 46}, "states_at_the_fermi_level_per_eV_per_atom_of_its_element": {"La 5d": 0.47, "La 4f": 0.068, "Pt 5d": 0.45, "Au 5d": 0.1}}, "ground_state": {"method": "r²SCAN", "program": "our DFT code", "energy_above_hull_meV_per_atom": 50, "magnetic_order": "none"}, "notes_on_the_results": {"notes": ["Within 1.5 eV of the Fermi level the density of states, per eV and atom and averaged over about 0.1 eV, is highest (0.83) at the upper end of that range. Within 1.5 eV of the Fermi level it is lowest (0.26) at +0.60 eV.", "The rest of the states lies in shells that aren't named, such as most elements' outer s, or in no orbital, as between the atoms. At the Fermi level it is so large that the named shells are a poor description. Most metals' empty p shells aren't projected on, so their neighbours' counts and shares take in part of that weight."]}, "run_times": {"this_property": ["Our DFT code, r²SCAN single point with density of states (13 atoms, 8×8×8 k-mesh, 14×14×14 k-mesh for the density of states): 1.9 min on 16 vCPUs (Intel Xeon)."]}}